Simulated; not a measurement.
{"material": "amorphous B₂Si₂O₇ on monolayer MoS₂", "family": "amorphous insulators on monolayer channels", "design": {"channel": "MoS2", "host": "B", "guest": "Si", "share": 0.5, "nitrogen": 0}, "what": "one periodic stack of amorphous B₂Si₂O₇ and monolayer MoS₂, with two interfaces", "formula": "Mo12B24H8O88S24Si24", "method": "A stack is periodic, with one perfect trigonal prismatic sheet of 12 formula units between the two faces of a film of the insulator. The film was melted and quenched alone by the learned potential PET-MAD, with every mass set to 25 u, and four hydrogens on each face, which extra anions balance (two H₂O in an oxide). Restraints kept it within 21 Å, the anions apart, and each hydrogen on an anion near its face. That potential, with D3's dispersion, laid the sheet on the film and set the stack's height. Then r²SCAN+rVV10 relaxed its atoms for up to about eight steps at Γ, and r²SCAN at one other k-point lined up the sheet and the film's middle by the potentials at their atoms. The insulator's edges are medians over 6 cells of the glass alone, which PET-MAD quenched and r²SCAN relaxed. They are from PBE0 with 1/ε∞ of exact exchange, in one snapshot of PET-MAD's zero-point and 300 K vibrations. The sheet is cut from the 2H crystal, as r²SCAN+rVV10 relaxes that. Its edges are the free sheet's in HSE06, each moved as spin–orbit coupling moves r²SCAN's. The code is our DFT code, but for the crystal, the spin–orbit shifts and the glass's ε∞, which are VASP's.", "check_against_measurements": {"summary": "This method failed its check, against 20 barriers for holes by photoemission on MoS₂ and WS₂ of one or more layers. A change of insulator was 1.31 eV off (root mean square), where 0.5 was allowed and predicting no change gives 1.28. The values were 1.0 eV off, and the worst, one each of TiO₂ and ZnO, 2.5 eV. Three changes of channel on silica were 0.95 eV off, against 0.57. Six conduction edges by internal photoemission were from 0.4 eV too low to 1.4 eV too high. These figures are from before hydrogen was tethered to the anions in the melt. The channel's gap, which the barrier for electrons subtracts, is unchecked, as are the density, the permittivity and the bonds.", "properties": {}}, "caveats": ["The barriers rest on the dipoles of the film's faces, which the potential and the assumed amount of hydrogen set, and the standard errors leave that out. The potential feels no long-range field, and nothing keeps a film unpolarised. So a stack's barriers are for the film's middle, between faces whose own can differ by 2 eV. An insulator that is grown on a sheet may meet it quite differently, and its screening of the sheet's gap isn't included.", "A stack has a gap if r²SCAN gives it over 0.3 eV at its one k-point. The others are averaged in, and the mean is unsound if they are the majority.", "By our own rule, a cell is partly crystallised if its cations' strongest Bragg peak is over half a perfect crystal's. Glassy ones have 0.15 to 0.4 of it, and some lie between.", "The hybrid's gaps of these glasses can miss those of real films by about 2 eV either way. Silica's is 9.9 eV against a measured 8.9 (Afanas'ev and Stesmans, 2000).", "The quick quench leaves defects in some films, such as molecules of water, or silicon with under four anions."], "against_photoemission": "This very pair wasn't compared. In the check's SiO₂ on monolayer MoS₂, the insulator's conduction edge over the channel's valence edge is 1.41 eV above one group's measured value. In the check's SiO₂ on multilayer MoS₂, the insulator's conduction edge over the channel's valence edge is 0.97 eV above one group's measured value. This design may miss by another amount.", "this_stack": {"electron_barrier_ev": 3.42, "hole_barrier_ev": 4.916, "r2scan_gap_at_one_k_point_ev": 2.125}, "mean_of_all_stacks": {"electron_barrier_ev": 3.358, "hole_barrier_ev": 4.98, "percent_with_a_gap": 100.0}, "partly_crystallised": false, "strongest_bragg_peak_of_the_cations": 0.177, "closest_pair_across_without_hydrogen": {"atoms": "S–O", "angstrom": 3.1}, "hydrogens_on_no_anion": 0, "oxygens_with_two_or_more_hydrogens": 0, "silicons_with_under_four_anions": 1, "quench_ps": 13.8, "structure_from_learned_potential": {"lattice_angstrom": [[11.0, 0.0, 0.0], [-5.5, 9.526, 0.0], [0.0, 0.0, 28.456]], "sites_fractional": [["Mo", 0.1653, 0.67, 0.0532], ["S", 0.8325, 0.3369, 0.9987], ["S", 0.8332, 0.3373, 0.1082], ["Mo", 0.3334, 0.0037, 0.0534], ["S", 0.9988, 0.6695, 0.9987], ["S", 0.9995, 0.6699, 0.1081], ["Mo", 0.1667, 0.1706, 0.0534], ["S", 0.8336, 0.8361, 0.9988], ["S", 0.8335, 0.8364, 0.1082], ["Mo", 0.3328, 0.5029, 0.0532], ["S", 0.0, 0.17, 0.9985], ["S", 0.0008, 0.1708, 0.108], ["Mo", 0.4989, 0.8361, 0.0533], ["S", 0.1661, 0.5036, 0.9984], ["S", 0.1659, 0.504, 0.1075], ["Mo", 0.4997, 0.3363, 0.0535], ["S", 0.1658, 0.0033, 0.9992], ["S", 0.1663, 0.0039, 0.108], ["Mo", 0.6668, 0.6694, 0.0535], ["S", 0.3334, 0.3363, 0.9988], ["S", 0.333, 0.3371, 0.108], ["Mo", 0.8348, 0.0033, 0.0534], ["S", 0.5004, 0.6701, 0.9988], ["S", 0.4996, 0.6698, 0.1078], ["Mo", 0.6665, 0.1715, 0.0535], ["S", 0.3319, 0.8362, 0.9989], ["S", 0.3323, 0.837, 0.1078], ["Mo", 0.8328, 0.503, 0.0535], ["S", 0.5002, 0.1704, 0.9987], ["S", 0.4995, 0.1706, 0.1082], ["Mo", 0.9993, 0.8358, 0.0535], ["S", 0.6663, 0.5026, 0.9988], ["S", 0.6661, 0.5029, 0.1083], ["Mo", 0.9991, 0.3366, 0.0532], ["S", 0.6674, 0.0045, 0.9996], ["S", 0.6672, 0.0038, 0.1073], ["O", 0.022, 0.4148, 0.7865], ["B", 0.1724, 0.215, 0.481], ["Si", 0.5684, 0.8488, 0.8781], ["Si", 0.1831, 0.0897, 0.4041], ["Si", 0.0342, 0.279, 0.6363], ["O", 0.5732, 0.236, 0.2345], ["Si", 0.4305, 0.2942, 0.4564], ["O", 0.0927, 0.7051, 0.3728], ["O", 0.378, 0.643, 0.5654], ["O", 0.1642, 0.3452, 0.3304], ["O", 0.7592, 0.0097, 0.5334], ["Si", 0.2614, 0.9423, 0.7889], ["O", 0.3913, 0.3778, 0.6645], ["O", 0.5445, 0.4322, 0.2478], ["O", 0.5707, 0.703, 0.4495], ["O", 0.4081, 0.8709, 0.5328], ["O", 0.1298, 0.6044, 0.2318], ["O", 0.3655, 0.4061, 0.8838], ["O", 0.4493, 0.0906, 0.6318], ["O", 0.1097, 0.8353, 0.8115], ["Si", 0.9022, 0.4527, 0.771], ["B", 0.7055, 0.8051, 0.4586], ["B", 0.3388, 0.112, 0.6297], ["B", 0.516, 0.9617, 0.8072], ["O", 0.3328, 0.2015, 0.5971], ["B", 0.7393, 0.6194, 0.8322], ["Si", 0.1738, 0.4446, 0.4642], ["O", 0.9198, 0.1709, 0.6002], ["O", 0.8506, 0.6767, 0.4051], ["O", 0.5009, 0.4619, 0.4459], ["Si", 0.5897, 0.5945, 0.2625], ["O", 0.9697, 0.6202, 0.7738], ["Si", 0.9354, 0.5046, 0.4709], ["B", 0.083, 0.2021, 0.3328], ["O", 0.731, 0.9397, 0.4549], ["O", 0.4418, 0.7737, 0.3109], ["O", 0.3034, 0.091, 0.8146], ["O", 0.7153, 0.6372, 0.6428], ["O", 0.4946, 0.0303, 0.2962], ["O", 0.2647, 0.9553, 0.7319], ["O", 0.438, 0.4658, 0.5773], ["B", 0.5524, 0.5398, 0.7746], ["O", 0.0226, 0.1765, 0.7785], ["O", 0.774, 0.4587, 0.2445], ["Si", 0.9253, 0.5971, 0.3803], ["O", 0.0047, 0.7096, 0.2619], ["O", 0.1049, 0.0366, 0.7289], ["O", 0.2906, 0.0176, 0.893], ["O", 0.8155, 0.3801, 0.5017], ["O", 0.3063, 0.2522, 0.4952], ["Si", 0.7206, 0.224, 0.8349], ["Si", 0.3304, 0.3422, 0.6119], ["O", 0.8567, 0.2002, 0.8399], ["O", 0.9892, 0.2507, 0.2168], ["O", 0.5764, 0.8855, 0.8224], ["B", 0.4711, 0.5666, 0.4549], ["O", 0.4762, 0.6807, 0.8859], ["Si", 0.0114, 0.2821, 0.8151], ["Si", 0.5945, 0.1093, 0.2523], ["B", 0.8302, 0.63, 0.625], ["O", 0.7544, 0.1642, 0.2712], ["B", 0.63, 0.3769, 0.242], ["O", 0.96, 0.1399, 0.3066], ["O", 0.3497, 0.2045, 0.4093], ["O", 0.7249, 0.906, 0.8986], ["O", 0.1033, 0.1066, 0.4497], ["O", 0.239, 0.4698, 0.212], ["B", 0.2438, 0.5934, 0.2162], ["O", 0.6121, 0.2049, 0.5558], ["O", 0.7499, 0.6639, 0.2826], ["O", 0.9965, 0.4003, 0.6468], ["O", 0.2489, 0.8218, 0.2731], ["O", 0.8917, 0.5621, 0.6433], ["Si", 0.8606, 0.4111, 0.6622], ["O", 0.2683, 0.3142, 0.7375], ["O", 0.2285, 0.0493, 0.6604], ["O", 0.8808, 0.6875, 0.8398], ["O", 0.9303, 0.6488, 0.4802], ["O", 0.1161, 0.1176, 0.3572], ["O", 0.1374, 0.3383, 0.8535], ["O", 0.7927, 0.9024, 0.6118], ["O", 0.1507, 0.9299, 0.4016], ["O", 0.8081, 0.776, 0.4722], ["O", 0.7158, 0.2888, 0.6403], ["B", 0.9853, 0.7138, 0.8079], ["O", 0.4988, 0.9307, 0.9054], ["O", 0.6911, 0.5951, 0.7866], ["O", 0.4825, 0.582, 0.3042], ["O", 0.6461, 0.0332, 0.6129], ["O", 0.552, 0.9929, 0.2113], ["O", 0.9058, 0.4714, 0.4147], ["O", 0.1169, 0.2978, 0.493], ["O", 0.4586, 0.5435, 0.8054], ["Si", 0.6629, 0.2382, 0.5021], ["O", 0.7737, 0.3726, 0.8083], ["O", 0.6801, 0.116, 0.4768], ["Si", 0.9088, 0.1934, 0.2626], ["O", 0.6147, 0.6966, 0.5614], ["O", 0.3203, 0.8945, 0.3622], ["B", 0.395, 0.7615, 0.5481], ["B", 0.722, 0.0226, 0.4887], ["Si", 0.7773, 0.0287, 0.5892], ["O", 0.859, 0.5341, 0.3299], ["O", 0.1459, 0.4003, 0.4088], ["B", 0.2005, 0.0118, 0.7063], ["B", 0.1877, 0.8438, 0.3792], ["O", 0.0339, 0.2054, 0.6855], ["Si", 0.1075, 0.1848, 0.7314], ["O", 0.3158, 0.5753, 0.3588], ["O", 0.5969, 0.1037, 0.8023], ["B", 0.3876, 0.3915, 0.7116], ["O", 0.2005, 0.1674, 0.8727], ["B", 0.4135, 0.6424, 0.3238], ["O", 0.551, 0.2628, 0.4727], ["Si", 0.7452, 0.7443, 0.5976], ["O", 0.3693, 0.7084, 0.2038], ["O", 0.5128, 0.4825, 0.7315], ["O", 0.8728, 0.712, 0.5842], ["Si", 0.605, 0.1554, 0.6094], ["Si", 0.8492, 0.5951, 0.279], ["B", 0.2345, 0.3046, 0.8691], ["Si", 0.4859, 0.5527, 0.8619], ["O", 0.5951, 0.6874, 0.2184], ["B", 0.4769, 0.5999, 0.5682], ["B", 0.2116, 0.4412, 0.3664], ["B", 0.1285, 0.7113, 0.2556], ["B", 0.2663, 0.0945, 0.8603], ["O", 0.6619, 0.2296, 0.8863], ["B", 0.8621, 0.7003, 0.453], ["O", 0.3744, 0.8927, 0.8007], ["O", 0.6458, 0.5806, 0.869], ["Si", 0.3743, 0.8754, 0.3114], ["O", 0.3421, 0.5426, 0.4703], ["O", 0.8473, 0.4007, 0.7187], ["O", 0.1832, 0.3394, 0.6103], ["O", 0.0885, 0.5208, 0.4817], ["H", 0.6032, 0.0142, 0.182], ["H", 0.1449, 0.3854, 0.2157], ["H", 0.5112, 0.6937, 0.211], ["H", 0.3884, 0.8025, 0.21], ["H", 0.7963, 0.9935, 0.8853], ["H", 0.255, 0.0209, 0.9238], ["H", 0.6027, 0.1395, 0.9012], ["H", 0.4076, 0.9175, 0.8971]]}, "structure_after_r2scan": {"lattice_angstrom": [[11.0, 0.0, 0.0], [-5.5, 9.526, 0.0], [0.0, 0.0, 28.456]], "sites_fractional": [["Mo", 0.1449, 0.63, 0.0555], ["S", 0.8115, 0.2961, 0.0008], ["S", 0.8121, 0.2965, 0.1109], ["Mo", 0.3126, 0.9637, 0.0555], ["S", 0.9778, 0.6293, 0.0008], ["S", 0.9786, 0.6296, 0.1107], ["Mo", 0.1456, 0.1309, 0.0558], ["S", 0.8122, 0.7963, 0.0008], ["S", 0.8122, 0.7956, 0.1109], ["Mo", 0.3119, 0.4632, 0.0557], ["S", 0.9787, 0.1297, 0.0007], ["S", 0.9795, 0.1303, 0.1107], ["Mo", 0.478, 0.7956, 0.0558], ["S", 0.1448, 0.4629, 0.0007], ["S", 0.1446, 0.4633, 0.1103], ["Mo", 0.4785, 0.2969, 0.0558], ["S", 0.1449, 0.9635, 0.0013], ["S", 0.1457, 0.9635, 0.1105], ["Mo", 0.6456, 0.6299, 0.0557], ["S", 0.3123, 0.297, 0.0008], ["S", 0.312, 0.297, 0.1108], ["Mo", 0.8136, 0.9629, 0.056], ["S", 0.4787, 0.6295, 0.0007], ["S", 0.4787, 0.6291, 0.1104], ["Mo", 0.6455, 0.1305, 0.0559], ["S", 0.3122, 0.7964, 0.0006], ["S", 0.3113, 0.797, 0.1103], ["Mo", 0.8117, 0.4628, 0.0558], ["S", 0.4797, 0.131, 0.0009], ["S", 0.4784, 0.1302, 0.1107], ["Mo", 0.9781, 0.7958, 0.0558], ["S", 0.6453, 0.4631, 0.0008], ["S", 0.6452, 0.4633, 0.1108], ["Mo", 0.9781, 0.296, 0.0557], ["S", 0.6465, 0.963, 0.002], ["S", 0.6461, 0.9629, 0.1102], ["O", 0.0349, 0.4519, 0.7812], ["B", 0.1845, 0.2086, 0.4826], ["Si", 0.5931, 0.8958, 0.8787], ["Si", 0.1893, 0.0805, 0.4055], ["Si", 0.0111, 0.2524, 0.637], ["O", 0.5784, 0.227, 0.2369], ["Si", 0.4397, 0.2844, 0.4571], ["O", 0.1006, 0.6961, 0.3738], ["O", 0.3796, 0.6929, 0.5543], ["O", 0.1769, 0.3397, 0.3321], ["O", 0.7384, 0.9829, 0.5388], ["Si", 0.2794, 0.9802, 0.7912], ["O", 0.3553, 0.4545, 0.6614], ["O", 0.5554, 0.4268, 0.2498], ["O", 0.5821, 0.6935, 0.4442], ["O", 0.4166, 0.9157, 0.5159], ["O", 0.1441, 0.5857, 0.2382], ["O", 0.3792, 0.4512, 0.8809], ["O", 0.4401, 0.0996, 0.6309], ["O", 0.1249, 0.866, 0.8094], ["Si", 0.9195, 0.4927, 0.7627], ["B", 0.7123, 0.7959, 0.4583], ["B", 0.3616, 0.162, 0.6353], ["B", 0.5347, 0.0029, 0.8077], ["O", 0.3849, 0.2721, 0.6072], ["B", 0.7459, 0.6582, 0.8238], ["Si", 0.1868, 0.4392, 0.4656], ["O", 0.8831, 0.121, 0.6122], ["O", 0.858, 0.6666, 0.4056], ["O", 0.5065, 0.451, 0.4453], ["Si", 0.6035, 0.5896, 0.2645], ["O", 0.9858, 0.6599, 0.7663], ["Si", 0.9477, 0.5005, 0.4723], ["B", 0.0917, 0.1968, 0.3345], ["O", 0.7329, 0.9293, 0.4591], ["O", 0.454, 0.7677, 0.314], ["O", 0.3159, 0.1268, 0.8172], ["O", 0.6729, 0.5778, 0.625], ["O", 0.5057, 0.0232, 0.298], ["O", 0.291, 0.0026, 0.7341], ["O", 0.3736, 0.4807, 0.5696], ["B", 0.5522, 0.5894, 0.7695], ["O", 0.0312, 0.2109, 0.7828], ["O", 0.7824, 0.4475, 0.2458], ["Si", 0.9338, 0.5874, 0.3812], ["O", 0.0173, 0.6945, 0.264], ["O", 0.1215, 0.0718, 0.7358], ["O", 0.2866, 0.0546, 0.8958], ["O", 0.8271, 0.3803, 0.5042], ["O", 0.318, 0.2437, 0.4968], ["Si", 0.7316, 0.2736, 0.8294], ["Si", 0.3144, 0.3708, 0.6123], ["O", 0.8682, 0.2539, 0.8398], ["O", 0.0063, 0.2411, 0.2183], ["O", 0.6008, 0.9325, 0.8229], ["B", 0.4819, 0.5592, 0.4533], ["O", 0.4989, 0.7274, 0.8859], ["Si", 0.0222, 0.3267, 0.8151], ["Si", 0.5996, 0.0984, 0.2524], ["B", 0.8045, 0.6022, 0.6089], ["O", 0.7615, 0.1493, 0.2675], ["B", 0.6379, 0.368, 0.2438], ["O", 0.9683, 0.1378, 0.3089], ["O", 0.357, 0.1925, 0.4107], ["O", 0.7494, 0.9497, 0.8986], ["O", 0.1131, 0.1, 0.4517], ["O", 0.2587, 0.4579, 0.2155], ["B", 0.258, 0.5786, 0.2203], ["O", 0.6216, 0.207, 0.5577], ["O", 0.7651, 0.6571, 0.2833], ["O", 0.9841, 0.3837, 0.6367], ["O", 0.2614, 0.8117, 0.2744], ["O", 0.876, 0.54, 0.6227], ["Si", 0.859, 0.4096, 0.654], ["O", 0.2711, 0.3503, 0.7368], ["O", 0.2558, 0.1186, 0.6679], ["O", 0.8878, 0.7244, 0.8303], ["O", 0.9429, 0.6453, 0.4805], ["O", 0.1234, 0.1113, 0.3592], ["O", 0.1496, 0.3868, 0.853], ["O", 0.7236, 0.8482, 0.6162], ["O", 0.1545, 0.9199, 0.4025], ["O", 0.8167, 0.7695, 0.4718], ["O", 0.7081, 0.2721, 0.6449], ["B", 0.9979, 0.7499, 0.8015], ["O", 0.5253, 0.9796, 0.9055], ["O", 0.6915, 0.6361, 0.7788], ["O", 0.5008, 0.5793, 0.3075], ["O", 0.6109, 0.0108, 0.6138], ["O", 0.5453, 0.9796, 0.212], ["O", 0.9154, 0.4635, 0.4165], ["O", 0.1313, 0.2938, 0.4948], ["O", 0.4651, 0.593, 0.8031], ["Si", 0.6755, 0.2369, 0.504], ["O", 0.7848, 0.413, 0.7974], ["O", 0.7013, 0.118, 0.4806], ["Si", 0.9179, 0.182, 0.2624], ["O", 0.5883, 0.6758, 0.5486], ["O", 0.3269, 0.8882, 0.363], ["B", 0.401, 0.8088, 0.5341], ["B", 0.723, 0.0108, 0.4929], ["Si", 0.7387, 0.9918, 0.595], ["O", 0.8661, 0.5215, 0.3314], ["O", 0.1598, 0.3923, 0.4106], ["B", 0.2239, 0.0613, 0.7119], ["B", 0.1943, 0.8357, 0.3799], ["O", 0.0251, 0.2167, 0.6908], ["Si", 0.1128, 0.2146, 0.7356], ["O", 0.3314, 0.5683, 0.3616], ["O", 0.6114, 0.1436, 0.799], ["B", 0.3746, 0.4479, 0.7084], ["O", 0.2101, 0.213, 0.8704], ["B", 0.4295, 0.6377, 0.3267], ["O", 0.5639, 0.2582, 0.4732], ["Si", 0.7041, 0.7106, 0.5897], ["O", 0.3794, 0.6965, 0.2064], ["O", 0.5037, 0.5414, 0.7256], ["O", 0.85, 0.711, 0.5758], ["Si", 0.5954, 0.1497, 0.6108], ["Si", 0.86, 0.5833, 0.2801], ["B", 0.2466, 0.3506, 0.8674], ["Si", 0.4993, 0.598, 0.8592], ["O", 0.6083, 0.6849, 0.2214], ["B", 0.4466, 0.6148, 0.5566], ["B", 0.2258, 0.4346, 0.3682], ["B", 0.1416, 0.6963, 0.2588], ["B", 0.2725, 0.1341, 0.8618], ["O", 0.6686, 0.2947, 0.8778], ["B", 0.8721, 0.694, 0.4531], ["O", 0.3918, 0.9308, 0.804], ["O", 0.6577, 0.6202, 0.862], ["Si", 0.3856, 0.8684, 0.3132], ["O", 0.3561, 0.5397, 0.4712], ["O", 0.8757, 0.4465, 0.709], ["O", 0.1469, 0.2845, 0.6068], ["O", 0.1005, 0.5152, 0.4828], ["H", 0.5966, 0.9921, 0.1829], ["H", 0.1656, 0.3719, 0.2186], ["H", 0.523, 0.6871, 0.2127], ["H", 0.3927, 0.789, 0.2122], ["H", 0.8211, 0.0408, 0.8879], ["H", 0.2416, 0.0525, 0.9253], ["H", 0.6169, 0.2136, 0.8977], ["H", 0.427, 0.9506, 0.9026]]}, "definitions": "The barrier for holes is the channel's valence edge less the insulator's, and that for electrons is the insulator's conduction edge less the channel's. By our own rule, the glass's valence edge passes over one filled level for every 20 anions, which in oxides usually puts it 0.2 to 0.7 eV under the highest, and with nitrogen can put it further. Its conduction edge passes over up to as many empty levels that are spread over fewer than ten atoms.", "run_times": ["r²SCAN and HSE06 on the channel in our DFT code, 2 runs (3 to 12 atoms): 8 to 30 s each on 16 vCPUs (AMD EPYC, Intel Xeon).", "melt, quench and vibrations of the glass with PET-MAD, 6 runs (121 atoms): 1,122 to 1,188 s each on 4 vCPUs (Intel Xeon).", "r²SCAN relaxation of the glass in our DFT code, 6 runs (121 atoms): 136 to 361 s each on 16 vCPUs (AMD EPYC, Intel Xeon).", "levels of the glass in our DFT code, once with HSE06 and twice with dielectric-dependent PBE0, 6 runs (121 atoms): 180 to 384 s each on 16 vCPUs (AMD EPYC, Intel Xeon).", "melt and quench of the film with PET-MAD, 16 runs (144 atoms): 897 to 1,609 s each on 4 vCPUs (AMD EPYC, Intel Xeon).", "relaxation of the sheet on the film with PET-MAD and D3, 16 runs (180 atoms): 294 to 1,223 s each on 4 vCPUs (AMD EPYC, Intel Xeon).", "r²SCAN+rVV10 relaxation of the stack in our DFT code, 16 runs (180 atoms): 64 to 187 s each on 16 vCPUs (AMD EPYC, Intel Xeon)."]}